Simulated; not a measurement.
{"formula": "Sc5Ni2As", "space_group": "I4/mcm", "property": "optical response and colour of a metal", "method": {"name": "r²SCAN", "program": "dft", "known_error": "In our tests on 21 metals, its reflectance near 633 nm missed the measured one by 4 percentage points in the median, but by 19 to 28 in copper, TiN and AuAl₂, and in an earlier test by 38 in VN."}, "notes": ["The spectrum is that of independent particles, without local fields or spin–orbit coupling. The free electrons' damping isn't calculated, but taken as 0.1 eV. The transitions between bands are smeared by 0.1 eV, and their lifetimes, which would smooth peaks and dips, are left out.", "A reflectance is a flat surface's at normal incidence, and the colour is that of its mirror reflection in daylight. They and ε are means over polarisations. The film is free-standing and has that mean ε, and the sunlight is AM1.5G. The sphere is far smaller than the wavelength, and a value for a range is a mean over photon energy. The dip is the lowest clear local minimum from 390 to 750 nm, and its place is only rough.", "The lowest plasmon is taken as the first energy at which ε₁ rises through zero with an ε₂ under 2, or under 5 if that zero is sharp. The strongest peak of energy loss can lie far higher. Over 8 eV ε₁ often grazes zero, so the plasmon can be many eV wide, and another zero could have counted. Its energy hasn't been tested against measurement."], "values": {"unscreened_plasma_energy_of_free_electrons_eV": 1.73, "least_unscreened_plasma_energy_over_polarisations_eV": 1.58, "polarisation_of_plasmon_and_onset": "along c", "lowest_plasmon_eV": 14.41, "interband_onset_eV": null, "reflectance_percent": {"450 nm": 42, "550 nm": 45, "633 nm": 53, "650 nm": 53}, "permittivity_at_633_nm": {"ε1": -2.4, "ε2": 15}, "dip_in_reflectance": {"wavelength_nm": 490, "reflectance_percent": 40}, "interband_ε2": {"0.5 eV": 69, "0.75 eV": 55, "1 eV": 37, "1.25 eV": 30, "1.5 eV": 23, "2 eV": 14, "3 eV": 14, "5 eV": 7.7}, "plasmonic_quality_−ε1/ε2_at_633_nm": 0.16, "colour_CIELAB": {"L*": 73, "a*": 6, "b*": 4, "C*": 7}, "sunlight_absorbed_by_an_opaque_piece_percent": 45, "daylight_through_a_10_nm_film_percent": 35, "width_of_hyperbolic_range_eV": 0.0, "absorption_of_a_small_sphere_in_water_um2_per_um3": {"400 to 700 nm": 18, "700 to 1350 nm": 5.9}, "mean_interband_ε2_from_800_to_2500_nm": 41}, "structure": {"cell": {"a": 6.807, "c": 12.827}, "sites": [["Sc", "4c", 0, 0, 0], ["Sc", "16l", 0.1596, 0.6596, 0.1442], ["Ni", "8h", 0.3679, 0.8679, 0], ["As", "4a", 0, 0, 0.25]], "relaxed_in": "r²SCAN", "starting_structure": "a calculated one from the Alexandria database"}, "ground_state": {"method": "r²SCAN", "program": "dft", "energy_above_hull_meV_per_atom": 16, "magnetic_order": "none"}, "notes_on_the_results": {"notes": ["The free electrons' plasma energy is 1.73 eV (1.6 across c and 2.0 along c). The plasmon is given for light polarised along c, where the crystal conducts best. That polarisation's ε₁ first rises through zero at 0.60 eV, but with an ε₂ of 40 that is too damped to count as a plasmon. The lowest zero that is sharp, or has little loss, is the plasmon at 14.41 eV.", "For light polarised along c, the ε₂ of the transitions between bands is already over 1 at 0.3 eV, the lowest energy that is looked at, so no onset is given. A clear window, in which it stays under 1 just above the plasmon, is looked for only where the plasmon lies under 5 eV.", "At 633 nm, depending on the polarisation, it reflects 51% across c and 57% along c, a contrast of 6 points.", "The absorption of a small sphere of it in water has no strong, clear peak between 0.5 and 5 eV, but rises to 70 μm² per μm³ by 5 eV. The sphere's plasmon needs ε₁ near −3.5 and a small ε₂.", "From 0.81 eV to 1.52 eV, ε₁ is negative for one polarisation and positive for another, and that is the widest of several such stretches. But to count as hyperbolic it has to be larger in size than ε₂ in both, and no such range is 0.05 eV wide. Within that stretch it comes nearest at 1.32 eV, where ε is −7.5 + 30i across c and 2.9 + 27i along c."]}, "run_times": {"this_property": ["r²SCAN single point with independent-particle optics (16 atoms, 200 k-points, 100-point k-mesh for the optics, 264 bands, k·p interpolation between the k-points): 4.8 min on 4 vCPUs (Intel Xeon)."]}}